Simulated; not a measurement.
{"formula": "Ba6N3Te", "space_group": "P2_1/m", "property": "band gap", "method": {"name": "HSE06, without phonons or spin–orbit coupling", "program": "dft", "known_error": "In our tests HSE06 left no gap in two magnets that are measured to have one of about 1 eV or more."}, "notes": ["The calculation keeps the crystal's symmetry, so it could miss a gap that needs orbitals or charges to order, or atoms to pair."], "caution": "The crystal's structure or ground state is in some doubt; see the notes after the results.", "structure": {"cell": {"a": 12.087, "b": 4.195, "c": 13.53, "beta": 106.11}, "sites": [["Ba", "2e", 0.0406, 0.25, 0.2902], ["Ba", "2e", 0.1307, 0.25, 0.5754], ["Ba", "2e", 0.4513, 0.25, 0.2353], ["Ba", "2e", 0.6232, 0.25, 0.0768], ["Ba", "2e", 0.7026, 0.25, 0.5977], ["Ba", "2e", 0.8079, 0.25, 0.892], ["N", "2e", 0.2399, 0.25, 0.2601], ["N", "2e", 0.5623, 0.25, 0.8875], ["N", "2e", 0.9031, 0.25, 0.5569], ["Te", "2e", 0.1343, 0.25, 0.8882]], "relaxed_in": "r²SCAN+rVV10", "starting_structure": "a calculated one from the Alexandria database"}, "values": {"band_gap_eV": 0.0}, "ground_state": {"method": "r²SCAN+rVV10", "program": "dft", "energy_above_hull_meV_per_atom": 60, "band_gap_eV": 0.0, "band_gap_with_spin_orbit_eV": 0.0, "magnetic_order": "ferromagnetic", "kind_of_order_is_decided_in_this_method": false}, "notes_on_the_results": {"notes": ["Neither spin has a gap at the Fermi level in HSE06.", "The remaining notes are on the crystal's structure and ground state.", "The magnetic order is undecided, since no order with opposed spins was tried. DFT often gives a metal weak moments that the real one lacks, so this one's may not be real."]}, "run_times": {"this_property": ["HSE06 single point with band energies (20 atoms, 18 k-points, bands at 8 k-points, spin-polarised): 40 s on 32 vCPUs (AMD EPYC)."]}}